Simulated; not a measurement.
{"material": "amorphous SiO₂/largely crystalline HfO₂ with an oxide layer of 75% Al and 25% Ho", "family": "dipole layers between amorphous silica and largely crystalline hafnia", "design": {"dopant": "Al", "codopant": "Ho", "share": 25}, "added_cations_1e14_per_cm2": {"Al": 5.44, "Ho": 1.81}, "method": "Learned potentials made this structure. NEP89 quenched the two films, and PET-MAD relaxed them, and then, with every mass set to 25 u, melted the middle of the stack at 5000 K, held it at 3200 K for 4.5 ps, cooled it to 1400 K in 9 ps and then to 100 K, and relaxed it. r²SCAN in our DFT code at 500 eV (PAW, Γ point, dipole correction) then relaxed it for up to 12 steps, towards 0.12 eV/Å. Atoms tagged 0 stayed where the potentials put them, and those tagged 2 moved as one body. The undoped stacks' and crystalline oxides' values were calculated beforehand in our DFT code, with the same PAW files. A threshold shift is the vacuum step of a blank, which is the same stack with a layer of HfO₂, less this stack's. The learned potential is poor for open 4f shells, so it melted Y in place of Ho, and only the DFT relaxation tells the two apart. There Ho is trivalent, with its 4f electrons held in the core, so their levels are left out of the gap.", "check_against_measurements": "This method missed its check: for six elements, differences between mean shifts were 0.32 V off, where 0.25 was allowed and predicting no change gives 0.44. That supports a large change's direction, and not its size. The other quantities are unchecked. Measured with Al alone, in other stacks: +40 mV for each 10¹⁴/cm² (Suarez-Segovia et al., IEEE Electron Device Letters), and +0.12 V for 0.56 nm of its oxide (Zheng et al., IEEE Transactions on Electron Devices, 2022). No measured shift was compared for Ho.", "limits": "There is no silicon channel, gate metal or fixed charge, and the layer was put at the interface by hand. The potentials have no explicit long-range electrostatics. PET-MAD's energies favour large dipoles more than r²SCAN's do, so it probably exaggerates differences between layers. The slab's free faces can set its gap. The melt's height is fixed by an assumed volume for each oxide, which the added thickness mostly repeats.", "note": "This is one small glass. Its step scatters from glass to glass by 0.6 to 1.2 V, depending on the layer, so only the mean of many is a prediction. A state's shares are as our DFT code divides it among the atoms, and another division would give other shares.", "caution": "Some of these results are doubtful; see the notes after them.", "zero_of_the_shifts": "The blank only adds HfO₂ to HfO₂, which should shift nothing, yet its vacuum step lies 0.26 ± 0.05 V from that of the stack with no layer, for an unknown cause. So the zero of these shifts is unsure by about that much, and those from the blank were mostly more negative than the measured ones.", "threshold_shift_of_all_cells_V": {"mean": 0.084, "standard_error": 0.072, "cells": 127, "mean_from_the_stack_with_no_layer": 0.348}, "r2SCAN": {"vacuum_step_hafnia_less_silica_eV": -1.887, "slab_gap_eV": 3.725, "highest_filled_state_shares": {"O": 0.95, "Si": 0.03, "Hf": 0.0, "Al": 0.03, "Ho": 0.0}, "lowest_empty_state_shares": {"O": 0.41, "Si": 0.0, "Hf": 0.59, "Al": 0.0, "Ho": 0.0}, "threshold_shift_V": 0.716, "largest_force_left_eV_per_angstrom": 0.07, "dopants": {"Al": {"effective_coordination_number": 4.07, "oxygen_bond_angstrom": 1.789, "share_of_its_oxygens_on_Si": 0.3, "share_of_its_oxygens_on_Hf": 0.6}, "Ho": {"effective_coordination_number": 5.47, "oxygen_bond_angstrom": 2.235, "share_of_its_oxygens_on_Si": 0.17, "share_of_its_oxygens_on_Hf": 0.75}}, "Si_O_Si_bridges": 44, "oxygens_on_one_Si": 8, "O_O_bonds": 0}, "structure_from_the_learned_potentials": {"cell_angstrom": [10.5, 10.5, 29.0], "elements": "O O O O O Si Si O O O O O O O Si O O Si O O O Si Si Si Si O O Si O O O Si O Si O O O O O O O Si O O O Si O Si O O Si Si O O Si O Si O O Si Si O O O Si O Si O O Si O Si Hf Hf Hf Hf Hf O O O O Hf O O Hf O Hf Hf Hf O O O O Hf O Hf O O O O O O O O O O O O O O O Hf Hf O Hf O Hf O O O Hf O Hf O O O O Hf O Hf O Hf Hf Hf O O O O O O O O O Hf O O O O O O O O O Al Al Al Al Ho O Al Al Ho O O", "tags": "11101111001111100001111010001011000001101101100001000001001011000110000121212121212221212211122211122221221121121221221211112211111121221221221111111111111111111111", "positions_angstrom": [[3.872, 6.802, 13.926], [2.28, 8.153, 11.02], [2.079, 4.781, 10.314], [6.349, 4.383, 5.981], [7.096, 8.876, 9.651], [2.298, 6.538, 14.187], [1.63, 4.613, 11.86], [6.291, 6.464, 9.497], [3.03, 7.819, 6.333], [0.044, 4.913, 8.712], [10.322, 0.251, 10.235], [7.95, 3.479, 12.312], [5.495, 1.077, 14.811], [6.055, 5.117, 11.707], [4.72, 7.944, 13.205], [4.617, 9.996, 6.502], [5.6, 1.878, 5.987], [1.66, 4.864, 8.768], [2.139, 3.711, 7.736], [1.694, 5.877, 12.835], [8.623, 9.766, 11.907], [6.456, 3.559, 11.684], [2.487, 9.067, 9.674], [7.954, 4.515, 6.245], [6.282, 6.578, 11.112], [3.749, 8.804, 8.682], [10.024, 2.492, 7.667], [2.183, 3.877, 6.115], [6.471, 2.91, 10.192], [4.959, 3.397, 8.061], [5.995, 8.272, 14.123], [9.387, 3.094, 11.667], [3.728, 3.622, 5.685], [8.817, 10.15, 6.382], [9.662, 0.844, 5.65], [1.021, 2.878, 5.519], [1.15, 9.013, 8.68], [5.303, 2.813, 12.547], [7.693, 7.25, 11.613], [2.187, 6.271, 8.173], [0.099, 4.094, 11.994], [3.811, 2.393, 12.03], [5.723, 0.973, 8.46], [9.565, 8.297, 10.012], [2.682, 10.468, 10.489], [6.803, 7.678, 8.532], [1.872, 5.429, 5.706], [10.202, 9.527, 9.164], [5.679, 7.827, 7.363], [2.948, 0.027, 15.655], [5.149, 3.364, 6.433], [10.038, 2.383, 6.039], [9.385, 9.998, 7.883], [8.171, 4.303, 7.861], [5.798, 0.552, 6.878], [4.031, 2.24, 10.396], [9.48, 3.697, 8.609], [8.848, 3.365, 5.499], [9.765, 1.669, 12.368], [4.233, 8.568, 7.168], [8.215, 8.581, 10.85], [9.216, 3.064, 10.062], [7.244, 10.468, 6.498], [8.555, 5.945, 5.729], [9.135, 7.288, 6.448], [2.678, 3.501, 12.399], [5.249, 2.333, 9.276], [8.223, 7.359, 7.807], [0.26, 7.228, 6.626], [1.817, 6.752, 6.661], [8.934, 8.699, 5.647], [10.022, 0.152, 11.829], [0.953, 1.289, 23.065], [7.682, 6.384, 18.142], [3.547, 3.039, 21.98], [0.025, 8.341, 19.264], [8.796, 6.539, 21.956], [1.517, 7.896, 14.567], [2.431, 4.788, 21.684], [6.29, 6.552, 19.629], [7.676, 4.79, 21.672], [5.072, 4.721, 19.408], [4.918, 3.043, 23.453], [7.36, 10.033, 23.49], [6.212, 1.287, 23.076], [9.244, 9.97, 19.854], [3.548, 6.541, 21.977], [7.663, 2.986, 18.264], [8.794, 10.039, 21.956], [2.104, 3.036, 23.501], [3.539, 4.657, 17.995], [9.31, 8.234, 17.614], [9.057, 1.432, 18.008], [6.213, 4.789, 23.073], [10.162, 3.038, 23.432], [0.957, 4.786, 23.066], [1.888, 2.864, 16.441], [6.244, 10.014, 19.556], [1.388, 8.201, 17.521], [4.957, 1.295, 21.494], [4.958, 8.289, 21.493], [7.361, 6.539, 23.487], [2.103, 6.539, 23.493], [9.105, 8.206, 14.691], [7.677, 8.288, 21.669], [10.205, 1.292, 21.475], [6.48, 4.718, 17.956], [9.102, 3.138, 19.869], [10.205, 8.293, 21.477], [3.749, 9.961, 19.717], [0.26, 0.007, 15.928], [6.214, 8.286, 23.071], [0.142, 8.601, 15.803], [7.361, 3.04, 23.489], [0.956, 8.29, 23.064], [3.794, 6.541, 19.789], [3.546, 10.042, 21.976], [4.917, 10.042, 23.448], [6.362, 1.388, 17.683], [2.102, 10.04, 23.497], [2.755, 9.96, 17.727], [1.157, 6.631, 19.618], [5.05, 1.257, 19.374], [6.267, 2.937, 19.722], [10.164, 6.54, 23.431], [4.917, 6.54, 23.453], [8.985, 4.616, 17.785], [5.204, 8.278, 19.351], [1.116, 2.997, 19.103], [2.557, 6.504, 18.124], [2.262, 5.578, 15.476], [10.421, 4.818, 19.312], [8.794, 3.04, 21.957], [10.417, 1.354, 19.41], [2.429, 1.291, 21.682], [10.205, 4.787, 21.479], [7.536, 10.194, 15.941], [2.432, 8.293, 21.683], [4.955, 4.794, 21.494], [1.114, 10.259, 18.936], [10.161, 10.045, 23.43], [7.676, 1.288, 21.678], [9.094, 6.526, 19.697], [7.366, 8.193, 15.49], [3.508, 1.363, 17.991], [3.241, 1.223, 13.072], [3.822, 9.333, 13.176], [3.877, 8.229, 17.771], [3.761, 3.013, 19.845], [0.809, 10.192, 12.731], [0.964, 5.256, 17.626], [5.122, 7.541, 11.7], [10.146, 4.151, 15.227], [2.7, 2.999, 18.154], [1.12, 4.416, 16.081], [6.771, 1.342, 15.881], [8.604, 4.483, 15.926], [7.852, 10.055, 18.108], [7.639, 2.957, 16.071], [2.38, 9.644, 12.021], [4.124, 0.245, 14.322], [1.354, 1.389, 14.848], [6.658, 8.093, 17.576], [7.826, 6.131, 16.021]]}, "structure_after_r2SCAN": {"cell_angstrom": [10.5, 10.5, 29.0], "elements": "O O O O O Si Si O O O O O O O Si O O Si O O O Si Si Si Si O O Si O O O Si O Si O O O O O O O Si O O O Si O Si O O Si Si O O Si O Si O O Si Si O O O Si O Si O O Si O Si Hf Hf Hf Hf Hf O O O O Hf O O Hf O Hf Hf Hf O O O O Hf O Hf O O O O O O O O O O O O O O O Hf Hf O Hf O Hf O O O Hf O Hf O O O O Hf O Hf O Hf Hf Hf O O O O O O O O O Hf O O O O O O O O O Al Al Al Al Ho O Al Al Ho O O", "tags": "11101111001111100001111010001011000001101101100001000001001011000110000121212121212221212211122211122221221121121221221211112211111121221221221111111111111111111111", "positions_angstrom": [[3.968, 6.62, 13.682], [2.254, 8.092, 10.971], [2.106, 4.687, 10.293], [6.349, 4.383, 5.981], [7.076, 8.855, 9.664], [2.401, 6.454, 13.993], [1.536, 4.47, 11.784], [6.38, 6.37, 9.407], [3.03, 7.819, 6.333], [0.044, 4.913, 8.712], [10.31, 0.255, 10.221], [7.87, 3.324, 12.343], [5.67, 0.804, 14.368], [6.112, 5.075, 11.695], [4.753, 7.807, 12.955], [4.617, 9.996, 6.502], [5.6, 1.878, 5.987], [1.66, 4.864, 8.768], [2.139, 3.711, 7.736], [1.707, 5.711, 12.757], [8.596, 9.754, 11.892], [6.384, 3.495, 11.694], [2.477, 9.032, 9.652], [7.954, 4.515, 6.245], [6.333, 6.491, 11.008], [3.749, 8.804, 8.682], [10.024, 2.492, 7.667], [2.183, 3.877, 6.115], [6.419, 2.855, 10.21], [4.959, 3.397, 8.061], [6.067, 8.105, 13.811], [9.309, 3.04, 11.634], [3.728, 3.622, 5.685], [8.817, 10.15, 6.382], [9.662, 0.844, 5.65], [1.021, 2.878, 5.519], [1.15, 9.013, 8.68], [5.132, 2.851, 12.504], [7.709, 7.192, 11.564], [2.187, 6.271, 8.173], [-0.032, 4.119, 11.877], [3.71, 2.286, 11.93], [5.723, 0.973, 8.46], [9.571, 8.297, 10.014], [2.644, 10.426, 10.475], [6.803, 7.678, 8.532], [1.872, 5.429, 5.706], [10.202, 9.527, 9.164], [5.679, 7.827, 7.363], [3.015, -0.181, 15.354], [5.149, 3.364, 6.433], [10.038, 2.383, 6.039], [9.385, 9.998, 7.883], [8.171, 4.303, 7.861], [5.798, 0.552, 6.878], [3.969, 2.184, 10.313], [9.48, 3.697, 8.609], [8.848, 3.365, 5.499], [9.793, 1.645, 12.348], [4.233, 8.568, 7.168], [8.212, 8.55, 10.841], [9.13, 3.021, 10.032], [7.244, 10.468, 6.498], [8.555, 5.945, 5.729], [9.135, 7.288, 6.448], [2.432, 3.228, 12.334], [5.224, 2.317, 9.251], [8.223, 7.359, 7.807], [0.26, 7.228, 6.626], [1.817, 6.752, 6.661], [8.934, 8.699, 5.647], [9.997, 0.123, 11.799], [0.988, 0.95, 22.603], [7.701, 6.047, 17.678], [3.583, 2.7, 21.518], [0.042, 7.997, 18.831], [8.831, 6.2, 21.495], [1.67, 7.849, 14.272], [2.466, 4.449, 21.223], [6.323, 6.222, 19.167], [7.711, 4.451, 21.211], [5.105, 4.405, 18.945], [4.953, 2.704, 22.992], [7.396, 9.694, 23.028], [6.248, 0.948, 22.615], [9.249, 9.624, 19.406], [3.584, 6.202, 21.516], [7.705, 2.66, 17.813], [8.829, 9.7, 21.494], [2.14, 2.698, 23.04], [3.572, 4.34, 17.568], [9.332, 7.945, 17.152], [9.073, 1.087, 17.578], [6.248, 4.45, 22.612], [10.198, 2.7, 22.97], [0.992, 4.448, 22.605], [2.018, 2.658, 16.004], [6.255, 9.684, 19.097], [1.397, 7.894, 17.123], [4.993, 0.956, 21.033], [4.993, 7.95, 21.032], [7.397, 6.2, 23.026], [2.138, 6.2, 23.032], [9.241, 7.921, 14.252], [7.712, 7.949, 21.208], [10.24, 0.953, 21.014], [6.507, 4.387, 17.487], [9.122, 2.808, 19.414], [10.241, 7.954, 21.015], [3.774, 9.622, 19.268], [0.394, -0.189, 15.718], [6.249, 7.948, 22.61], [0.181, 8.425, 15.447], [7.396, 2.701, 23.028], [0.992, 7.951, 22.603], [3.831, 6.224, 19.331], [3.581, 9.703, 21.515], [4.952, 9.703, 22.987], [6.427, 1.052, 17.219], [2.137, 9.701, 23.036], [2.76, 9.642, 17.333], [1.18, 6.304, 19.194], [5.094, 0.934, 18.914], [6.294, 2.61, 19.259], [10.199, 6.201, 22.97], [4.952, 6.202, 22.992], [9.015, 4.288, 17.33], [5.227, 7.942, 18.877], [1.138, 2.643, 18.643], [2.572, 6.187, 17.663], [2.32, 5.548, 15.334], [10.438, 4.479, 18.877], [8.829, 2.701, 21.495], [10.443, 1.009, 18.957], [2.465, 0.952, 21.22], [10.24, 4.448, 21.017], [7.706, 9.888, 15.517], [2.467, 7.954, 21.222], [4.991, 4.455, 21.032], [1.137, 9.913, 18.577], [10.196, 9.706, 22.969], [7.712, 0.95, 21.217], [9.112, 6.192, 19.231], [7.508, 7.886, 15.072], [3.524, 1.054, 17.601], [3.238, 1.04, 12.918], [3.862, 9.176, 12.986], [3.895, 7.911, 17.307], [3.788, 2.704, 19.403], [0.786, 10.133, 12.691], [0.974, 4.916, 17.24], [5.106, 7.444, 11.437], [10.272, 3.888, 14.806], [2.743, 2.693, 17.742], [1.224, 4.19, 15.674], [6.943, 1.021, 15.441], [8.699, 4.174, 15.472], [7.869, 9.724, 17.689], [7.77, 2.634, 15.62], [2.366, 9.56, 11.978], [4.208, 0.067, 14.09], [1.393, 1.184, 14.513], [6.704, 7.776, 17.124], [7.905, 5.812, 15.558]]}, "notes_on_the_results": {"known_limit": "Where our DFT code holds a lanthanide's 4f shell in the core, it uses pslibrary's PAW files with an added f projector. That projector was set by agreement with VASP, so a repeat in VASP isn't wholly independent. "}, "run_times": ["melt and quench of 2 cells with the learned potential PET-MAD, 64 runs (164 atoms): 3,241 to 6,886 s each on 4 vCPUs (AMD EPYC, Intel Xeon).", "r²SCAN relaxation in our DFT code, 128 runs (164 atoms): 120 to 968 s each on 16 vCPUs (AMD EPYC, Intel Xeon).", "HSE06 single point in our DFT code, 4 runs (164 atoms): 566 to 756 s each on 16 vCPUs (AMD EPYC, Intel Xeon)."]}